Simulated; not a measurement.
{"property": "binding energies and charge levels of a defect pair", "host": "silicon", "formula": "Si", "space_group": "Fd-3m", "defect": "Sn on a site of Si next to an interstitial Co", "symbol": "Sn_Si–Co_i", "method": "The defects' values and the gaps are calculated by DFT, and not measured. The main ones are the hybrid HSE06's, with r²SCAN's beside them where those were obtained. The program is the DFT code, a plane-wave PAW code, at 420 eV, with one mean-value k-point in each supercell. In every functional the cell is held at r²SCAN's lattice, and the host's sites and the distances between them are r²SCAN's. At each charge r²SCAN relaxed many starts in the small cell (sites, bonds made or broken, spins and random moves), and the best of those in the main cell. HSE06 then relaxed the best few at the charges that might be stable, with further starts where a carrier might settle on one atom. In the main cell the lowest states' energies add r²SCAN's change from that k-point to a 2×2×2 mesh. Charged cells have Kumagai and Oba's correction (Phys. Rev. B 89, 195205), by our own code, with the static permittivity. Band edges are the perfect crystal's in the same functional, a hybrid's from a coarse mesh plus r²SCAN's change to a fine one, and they aren't shifted to the measured gap. As a check of the size, r²SCAN's lowest structures were relaxed again in the large cell. There is no spin–orbit coupling, dispersion term or vibrational energy. Each run's spin is collinear and fixed. Open shells with no net spin were tried only on dangling bonds in a covalent crystal, or where some moments had turned over by themselves. Holes on separate anions were mostly tried only with parallel spins, so their net spin is undecided.", "known_error": "Against 60 measured levels of pairs, most of them in Si and none a deep one in an oxide, this method's HSE06 missed by 0.09 eV on average and by at most 0.42, so close levels or spins may be in the wrong order, and 14 of the 60 came out metastable or at or beyond a band's edge. Against 18 measured binding energies HSE06 missed by 0.21 eV on average and by at most 0.74, nearly always binding too strongly. Other functionals' values weren't checked against measurements. Levels in wide-gap oxides and nitrides are probably less sure, since they move with the share of exact exchange. The large cell moved about 95% of r²SCAN's levels and bindings by 0.09 eV or less, though it tends to move a layered host's further. Searching 61 defects again, with three times the random moves, found a lower state in HSE06 for 5 of them, by 0.2 to 0.5 eV, and at 7 of 183 stable charges.", "definitions": "The two parts are nearest neighbours of their kinds of site, and an interstitial lies beside its partner or on an atom beside it. A binding energy is the separate parts' energy less the pair's, so it's positive where they attract. At a fixed charge the parts share it in the cheapest way that their counted states allow, which may leave a hole (h⁺) or an electron (e⁻) to the crystal. At a given Fermi level each has its own stable charge, and electrons come and go at that level. A neutral defect is the lowest of its neutral state and its charged ones with their carriers given to the crystal, at the band's edge or self-trapped. Each charge has the lowest sites, shape and spin that were found for it, so a level may join states on unlike sites. Levels are thermodynamic. Stable charges, structures and unlabelled values are HSE06's. A level at or just beyond an edge is of a localised state, and may lie inside the real gap, above all where HSE06's is too narrow. Another functional's values are for the same charges, from its own valence band, and may lie outside its own gap. They're left out where no such state was obtained in it, or its lowest isn't counted. A state isn't counted if a carrier has over 30% of its weight spread on the far half of the atoms, so shallow, hydrogen-like levels are missing, and such a donor or acceptor shows as charged across the gap. Nor is one in which the host breaks down at an extreme charge, by joining its anions with more holes than the parts bring or by further atoms leaving their sites, though most that have a milder charge's shape do count, as do most pairs with v_O at +2. Such states weren't searched in full. A state's energy is its cell's less the perfect cell's, with its electrons exchanged at the valence band's top and no reservoir for its atoms. Its nearest atoms are in Å from its middle. An atom's moment is the spin in its share of the cell, which can be a neighbour's dangling bond's. A small v is a vacancy.", "notes_with_values_in_HSE06_unless_they_name_another_method": ["Some of these results are doubtful; see the notes after them."], "band_gap_eV": {"HSE06": 1.14, "r2SCAN": 0.77}, "binding_energies": {"at_fixed_charge": [{"reaction": "Sn_Si(0) + Co_i(+1) → Sn_Si–Co_i(+1)", "binding_eV": {"HSE06": 0.01, "r2SCAN": 0.0, "r2SCAN_in_the_large_cell": 0.0}}], "by_fermi_level_in_HSE06": [{"fermi_level": "the valence band's top", "reaction": "Sn_Si(0) + Co_i(+1) → Sn_Si–Co_i(+1)", "binding_eV": {"HSE06": 0.01}}, {"fermi_level": "mid-gap", "reaction": "Sn_Si(0) + Co_i(+1) → Sn_Si–Co_i(+1)", "binding_eV": {"HSE06": 0.01}}, {"fermi_level": "the conduction band's bottom", "reaction": "Sn_Si(0) + Co_i(0) → Sn_Si–Co_i(+1) + e⁻", "binding_eV": {"HSE06": -0.04}}], "between_neutral_defects_in_HSE06": {"binding_eV": {"HSE06": -0.04}, "with_their_carriers_in_the_crystal": []}}, "stable_charges_in_HSE06": [1], "charge_transition_levels": [], "levels_at_or_just_beyond_an_edge_in_HSE06": [{"transition": "(+1/0)", "above_valence_band_eV": {"HSE06": 1.14, "r2SCAN": 0.56, "r2SCAN_in_the_large_cell": 0.56}, "below_conduction_band_in_HSE06_eV": 0.0}], "parts_alone": {"Sn_Si": {"stable_charges_in_HSE06": [0], "charge_transition_levels": []}, "Co_i": {"stable_charges_in_HSE06": [1, 0], "charge_transition_levels": [{"transition": "(+1/0)", "above_valence_band_eV": {"HSE06": 1.09, "r2SCAN": 0.53, "r2SCAN_in_the_large_cell": 0.53}, "below_conduction_band_in_HSE06_eV": 0.05}]}}, "states": [{"method": "HSE06, with r²SCAN's change to the finer mesh in its energy", "charge": 1, "stable_for_fermi_levels_eV": [0.0, 1.14], "net_spin_μB": 2, "structure": "One Sn lies on a 4-fold site of Si, with 4 Si at 2.52 to 2.57 Å and 1 Co at 2.85 Å. One Co lies between the sites, with 9 Si at 2.40 to 2.77 Å and 1 Sn at 2.85 Å. Those two atoms are 2.85 Å apart. Its largest moments, in μB, are 1.82 on Co.", "energy_eV": {"HSE06": -10515.336}, "of_which_Kumagai_Oba_correction_eV": 0.201, "nearest_atoms": ["Sn 0.00 0.00 -1.42", "Co 0.00 0.00 1.42", "Si -1.40 -1.40 2.78", "Si 1.40 1.40 2.78", "Si 1.48 -1.48 0.08", "Si -1.48 1.48 0.08", "Si -1.48 -1.48 -2.83", "Si 1.48 1.48 -2.83", "Si 0.00 0.00 4.12", "Si 0.00 -2.76 1.40", "Si -2.76 0.00 1.40", "Si 2.77 0.00 1.40", "Si 0.00 2.77 1.40"], "next_state_found": {"method": "HSE06, with r²SCAN's change to the finer mesh in its energy", "higher_by_eV": {"HSE06": 0.13}, "net_spin_μB": 2, "structure": "One Sn lies on a 4-fold site of Si, with 4 Si at 2.50 to 2.58 Å and 1 Co at 2.62 Å. One Co lies between the sites, with 9 Si at 2.42 to 2.87 Å and 1 Sn at 2.62 Å. Those two atoms are 2.62 Å apart. Its largest moments, in μB, are 1.82 on Co."}}, {"method": "HSE06, with r²SCAN's change to the finer mesh in its energy", "charge": 0, "stable_for_fermi_levels_eV": null, "net_spin_μB": 1, "structure": "One Sn lies on a 4-fold site of Si, with 4 Si at 2.53 to 2.57 Å and 1 Co at 2.89 Å. One Co lies between the sites, with 7 Si at 2.30 to 2.76 Å and 1 Sn at 2.89 Å. Those two atoms are 2.89 Å apart. Its largest moments, in μB, are 1.12 on Co.", "energy_eV": {"HSE06": -10514.195}, "of_which_Kumagai_Oba_correction_eV": 0}, {"method": "HSE06, with r²SCAN's change to the finer mesh in its energy", "charge": -1, "stable_for_fermi_levels_eV": null, "net_spin_μB": 0, "structure": "One Sn lies on a 4-fold site of Si, with 4 Si at 2.54 to 2.55 Å and 1 Co at 3.07 Å. One Co lies between the sites, with 6 Si at 2.28 to 2.35 Å and 1 Sn at 3.07 Å. Those two atoms are 3.07 Å apart.", "energy_eV": {"HSE06": -10512.769}, "of_which_Kumagai_Oba_correction_eV": 0.005}], "search": {"charges_tried": [-3, -2, -1, 0, 1, 2, 3], "r2SCAN_relaxations_in_the_small_cell": 372, "r2SCAN_relaxations_in_the_main_cell": 31, "HSE06_relaxations": 9}, "host_crystal": {"lattice": "relaxed in r²SCAN", "primitive_cell_Å": ["0.0000 2.7221 -2.7221", "-2.7221 -2.7221 0.0000", "0.0000 2.7221 2.7221"], "atoms_Å": ["Si -2.0415 0.6805 -2.0416", "Si -0.6805 2.0416 2.0416"], "static_permittivity_in_r2SCAN_xx_yy_zz": [11.7, 11.7, 11.7], "supercells": {"small": {"atoms": 64, "nearest_image_Å": 10.9}, "main": {"atoms": 216, "nearest_image_Å": 16.3, "matrix": [[-3, -6, -3], [-3, 0, 3], [-3, 0, -3]], "k_point": [0.23, -0.23, -0.25]}, "large": {"atoms": 512, "nearest_image_Å": 21.8}}}, "notes_on_the_results": {"notes_with_values_in_HSE06_unless_they_name_another_method": ["Sn_Si–Co_i(0) has another spin within 0.1 eV, so its spin is undecided.", "Co_i(0) has another spin within 0.1 eV, so its spin is undecided."]}, "run_times": ["search of many r²SCAN relaxations, four at a time, in the small cell, 10 runs (64 to 65 atoms): 564 to 1,833 s each on 16 vCPUs (AMD EPYC).", "r²SCAN relaxation, in the main cell, 32 runs: 70 to 620 s each on 8 vCPUs (AMD EPYC, Intel Xeon).", "HSE06 band edges, in the primitive cell (2 atoms): 7 s on 32 vCPUs (AMD EPYC).", "r²SCAN band edges, in the primitive cell, 2 runs (2 atoms): 6 to 14 s each on 32 vCPUs (AMD EPYC).", "HSE06 relaxation, in the main cell, 10 runs: 7 to 59 s each on one H100.", "r²SCAN single point, in the main cell on 2×2×2 k-points, 17 runs: 87 to 453 s each on 16 vCPUs (AMD EPYC, Intel Xeon).", "r²SCAN single point, in the main cell, 7 runs: 75 to 262 s each on 8 vCPUs (AMD EPYC, Intel Xeon).", "r²SCAN relaxation, in the large cell: 113 s on 32 vCPUs (AMD EPYC).", "r²SCAN relaxation, in the large cell, 2 runs: 15 to 16 s each on one H100."]}